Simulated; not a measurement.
{"formula": "HfPd9Al2", "space_group": "P4/mmm", "property": "orbital make-up of the electronic states", "method": {"name": "r²SCAN, with Löwdin's projections of the states", "program": "our DFT code", "known_error": "In our tests on 61 crystals, our DFT code and VASP agreed within 0.05 eV on a centre and 1 point on a share nine times in ten, but another choice of orbitals often changes a share by 10 to 60% of itself, and typically moves a centre by 0.1 eV, or by 0.3 for an early metal's d and 0.7 for a metal's p."}, "notes": ["Our DFT code projects the states on free atoms' orbitals, made orthogonal by Löwdin's method, and our own script averages over energy, so counts and shares are approximate.", "A shell's centre is the mean energy of the middle 80% of its filled states, over all its element's atoms, and its marks are the means around their 10% and 90% points. Its count includes its share of the bonds, so a formally empty shell has one too.", "Energies are from the Fermi level, and states are counted down to −12 eV, or −17 for Hf 5d and Al 3p. A shell may have gaps between its marks, so its centre is a mean and needn't be a level. Weight in a distant band can pull a mark far out, and the centre too.", "Densities of states are of both spins, and are converged to about 5%, except beside narrow peaks and in dips. Those at the Fermi level are averaged over about 0.1 eV, so beside a steep edge they take in its tail.", "The rest of the states lies in shells that aren't named, such as most elements' outer s, or in no orbital, as between the atoms. Most metals' empty p shells aren't projected on, so their neighbours' counts and shares take in part of that weight.", "These states are calculated without spin–orbit coupling, which would split Hf 5d."], "structure": {"cell": {"a": 3.935, "c": 11.591}, "sites": [["Hf", "1a", 0, 0, 0], ["Pd", "1c", 0.5, 0.5, 0], ["Pd", "2e", 0, 0.5, 0.5], ["Pd", "2h", 0.5, 0.5, 0.3355], ["Pd", "4i", 0, 0.5, 0.1722], ["Al", "2g", 0, 0, 0.3411]], "relaxed_in": "r²SCAN", "starting_structure": "a calculated one from the Alexandria database"}, "values": {"filled_shells": {"Hf 5d": {"electrons_per_atom": 2.7, "centre_eV": -3.11, "lower_mark_eV": -5.2, "upper_mark_eV": -0.7}, "Pd 4d": {"electrons_per_atom": 9.3, "centre_eV": -2.88, "lower_mark_eV": -4.8, "upper_mark_eV": -0.9}, "Al 3p": {"electrons_per_atom": 1.9, "centre_eV": -3.87, "lower_mark_eV": -5.8, "upper_mark_eV": -1.2}}, "states_at_the_fermi_level_per_eV_per_atom": 0.54, "mean_states_per_eV_per_atom_in_ranges_from_the_fermi_level": {"−1.5 to 0 eV": 1.05, "−0.3 to 0 eV": 0.78, "0 to 0.3 eV": 0.33, "0 to 1.5 eV": 0.2}, "shares_at_the_fermi_level_percent": {"Pd 4d": 74, "Hf 5d": 5, "Al 3p": 4, "the rest": 17}, "states_at_the_fermi_level_per_eV_per_atom_of_its_element": {"Hf 5d": 0.32, "Pd 4d": 0.53, "Al 3p": 0.14}}, "ground_state": {"method": "r²SCAN", "program": "our DFT code", "energy_above_hull_meV_per_atom": 23, "magnetic_order": "none"}, "notes_on_the_results": {"notes": ["Within 1.5 eV of the Fermi level the density of states, per eV and atom and averaged over about 0.1 eV, is highest (1.62) at the lower end of that range. Within 1.5 eV of the Fermi level it is lowest (0.12) at +0.80 eV."]}, "run_times": {"this_property": ["Our DFT code, r²SCAN single point with density of states (12 atoms, 243 k-points, 1,734-point k-mesh for the density of states): 23 s on 16 vCPUs (AMD EPYC)."]}}